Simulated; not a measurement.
{"formula": "CuPd2Te2", "space_group": "Ibam", "property": "Bader charges", "method": {"name": "r²SCAN, with Bader's analysis of the density", "program": "our DFT code", "known_error": "In our tests on over 100 crystals, our DFT code's and VASP's mean charges of an element differed by 0.01 e in the median, and by about 0.3 e at most, in perchlorates, where our DFT code's match a calculation with all the electrons."}, "notes": ["A Bader charge is not an oxidation state: in a salt it's usually smaller, and in an alloy it also counts how the atoms share the space.", "Our own script averages the atoms' charges, and gives any maximum of the density on a bond between two like atoms of a non-metal or metalloid to those atoms.", "Electrons between the atoms, as in an electride, count as an atom's unless the density has a maximum there.", "The values leave out spin–orbit coupling."], "structure": {"cell": {"a": 6.406, "b": 11.061, "c": 5.526}, "sites": [["Cu", "4a", 0, 0, 0.25], ["Pd", "8j", 0.1777, 0.3893, 0], ["Te", "8j", 0.2408, 0.6417, 0]], "relaxed_in": "r²SCAN", "starting_structure": "a calculated one from the Alexandria database"}, "values": {"mean_charges_e": {"Cu": 0.22, "Pd": -0.14, "Te": 0.03}, "mean_basin_volumes_Å3": {"Cu": 12.2, "Pd": 18.4, "Te": 24.4}}, "ground_state": {"method": "r²SCAN", "program": "our DFT code", "energy_above_hull_meV_per_atom": 87, "magnetic_order": "none"}, "notes_on_the_results": {"notes": ["The remaining notes are on the crystal's structure and ground state.", "The crystal's relaxation began in space group C2/c with 10 atoms in the primitive cell, and ended within 0.03 Å of the higher symmetry of space group Ibam."]}, "run_times": {"this_property": ["Our DFT code, r²SCAN single point with Bader charges (10 atoms, 480 k-points): 22 s on 16 vCPUs (Intel Xeon)."]}}